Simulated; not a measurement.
{"material": "amorphous Nb₀.₈P₀.₂O₂.₅ on 4H-SiC", "family": "amorphous insulators on GaN and silicon carbide", "design": {"channel": "4H-SiC", "host": "Nb", "guest": "P", "share": 0.2, "nitrogen": 0}, "what": "one cell of amorphous Nb₀.₈P₀.₂O₂.₅", "formula": "Nb24O75P6", "method": "Quenched from the melt with the learned potential PET-MAD, which also gave the vibrations, and relaxed with its cell in r²SCAN (our DFT code). The gap with vibrations is from one snapshot, so its difference from the gap at rest is noisy. A gap is at Γ. It passes over one filled level for every 20 anions, and up to as many empty ones that are spread over fewer than ten atoms. The number of empty levels that are passed over is 1 in r²SCAN, 0 in HSE06, and in dielectric-dependent PBE0 0 at rest and 0 in the snapshot. So those four gaps may not all end on the same level. With no empty level passed over in each, and the same filled ones, the gaps would be 3.49, 4.55, 5.64 and 5.26 eV. Our DFT code is version 0.2.0, and VASP is version 6.6.1, in our patched build r10. PET-MAD gives forces in two ways, as the gradient of its energy and by a quicker direct prediction, which needn't agree with it. This cell was quenched with the gradient, and the glasses in the method's own check against measurements with the direct forces. The optical permittivity is from r²SCAN in VASP.", "check_against_measurements": {"summary": "Barriers for holes were compared with 18 photoemission values from three groups, mostly of simple oxides on GaN. A change of insulator within one group's values was 0.63 eV off, against 1.03 eV for predicting no change, but among the metal oxides alone it was hardly better than predicting no change. Barriers for electrons failed the same check (1.6 eV off, no better than no change), and oxynitrides, the interface's own dipole and the other properties are unchecked.", "properties": {"barrier for holes": {"bar": "missed, with an error in a change of 0.63 eV, where 0.5 was allowed and predicting no change gives 1.03", "least_change_taken_as_resolved": "0.65 eV"}}, "failed": {"barrier for electrons": "an error in a change of 1.63 eV, against a bar of 0.50 and 1.60 for predicting no change"}}, "known_limit": "Against 12 measured cases on GaN and SiC, ten of this method's conduction edges were within about 0.8 eV, as often high as low. MgO's was about 3 eV too low, and that of an oxide of Al and Ti 1.5 eV too high. So a change in the barrier for electrons between insulators was no better than predicting none.", "caveats": ["By our own rule, a cell is partly crystallised if its cations' strongest Bragg peak is over half a perfect crystal's. Glassy ones have 0.15 to 0.4 of it, and some lie between.", "The hybrid's gaps of these glasses can miss those of real films by about 2 eV either way. Silica's is 9.9 eV against a measured 8.9 (Afanas'ev and Stesmans, 2000), and MgO's barriers on GaN are 2.3 eV for holes and 0.1 for electrons, against a measured 1.2 and 2.8 (Supardan and colleagues, 2019)."], "quench_ps": 14.1, "partly_crystallised": false, "density_g_cm3": 3.378, "optical_permittivity_zz": 3.509, "gap_ev": {"r2scan": 3.517, "hse06": 4.553, "dielectric_dependent_pbe0": 5.643, "dielectric_dependent_pbe0_with_vibrations": 5.259}, "cations": {"Nb": {"anions_around": 5.417, "median_bond_angstrom": 1.952}, "P": {"anions_around": 4.0, "median_bond_angstrom": 1.539}}, "largest_force_left_ev_angstrom": 0.239, "structure_from_learned_potential": {"lattice_angstrom": [[12.171, 0.0, 0.0], [0.0, 12.171, 0.0], [0.0, 0.0, 12.171]], "sites_fractional": [["O", 0.7701, 0.2356, 0.0035], ["Nb", 0.6128, 0.7014, 0.2133], ["P", 0.8192, 0.5773, 0.6728], ["O", 0.7318, 0.986, 0.9738], ["Nb", 0.1758, 0.4079, 0.4133], ["Nb", 0.9173, 0.2909, 0.4195], ["O", 0.4711, 0.6466, 0.2023], ["O", 0.0043, 0.4348, 0.0294], ["O", 0.3242, 0.0548, 0.0493], ["O", 0.6885, 0.1864, 0.214], ["O", 0.6752, 0.6613, 0.0771], ["O", 0.6281, 0.7645, 0.8693], ["O", 0.5125, 0.9377, 0.9382], ["P", 0.4877, 0.4785, 0.8473], ["O", 0.0262, 0.1793, 0.3677], ["O", 0.0176, 0.406, 0.3934], ["Nb", 0.6522, 0.9166, 0.8666], ["P", 0.2546, 0.3493, 0.1668], ["Nb", 0.19, 0.145, 0.363], ["Nb", 0.0897, 0.9464, 0.5713], ["O", 0.6465, 0.8617, 0.1719], ["O", 0.8016, 0.8259, 0.4782], ["O", 0.3744, 0.3537, 0.1974], ["O", 0.8568, 0.0663, 0.1422], ["O", 0.6992, 0.3617, 0.6686], ["Nb", 0.9192, 0.8004, 0.7821], ["Nb", 0.3245, 0.7162, 0.1583], ["O", 0.7696, 0.1557, 0.7195], ["O", 0.5702, 0.3563, 0.3028], ["O", 0.4583, 0.296, 0.5059], ["O", 0.3443, 0.1829, 0.3444], ["O", 0.2028, 0.4605, 0.1393], ["O", 0.3316, 0.4337, 0.388], ["O", 0.7098, 0.0277, 0.571], ["O", 0.9145, 0.2771, 0.5709], ["Nb", 0.7087, 0.6376, 0.9195], ["O", 0.3726, 0.1765, 0.7172], ["Nb", 0.176, 0.1289, 0.0132], ["P", 0.5962, 0.9169, 0.2789], ["O", 0.0548, 0.8055, 0.298], ["O", 0.0344, 0.8216, 0.8829], ["O", 0.9686, 0.6601, 0.4259], ["O", 0.2465, 0.6275, 0.683], ["P", 0.9439, 0.85, 0.2584], ["Nb", 0.9765, 0.1406, 0.2048], ["O", 0.5816, 0.5253, 0.9142], ["O", 0.5552, 0.8118, 0.3357], ["O", 0.8165, 0.1484, 0.4107], ["O", 0.8822, 0.325, 0.8522], ["Nb", 0.292, 0.5168, 0.7567], ["O", 0.0304, 0.1921, 0.0737], ["O", 0.8836, 0.4704, 0.6781], ["O", 0.14, 0.0902, 0.2264], ["O", 0.413, 0.8381, 0.1132], ["O", 0.9475, 0.0123, 0.5271], ["Nb", 0.8173, 0.6903, 0.4249], ["O", 0.9987, 0.8523, 0.6626], ["Nb", 0.7182, 0.3284, 0.2554], ["Nb", 0.4286, 0.3171, 0.3595], ["O", 0.788, 0.3734, 0.3892], ["O", 0.183, 0.3153, 0.2706], ["O", 0.1789, 0.0242, 0.4482], ["Nb", 0.7217, 0.115, 0.0734], ["O", 0.7628, 0.406, 0.1354], ["O", 0.8937, 0.2665, 0.2413], ["O", 0.1626, 0.5584, 0.4625], ["O", 0.9061, 0.667, 0.6959], ["O", 0.1014, 0.987, 0.0084], ["O", 0.5158, 0.3636, 0.7972], ["O", 0.1852, 0.2778, 0.4841], ["Nb", 0.1312, 0.5359, 0.0126], ["O", 0.1574, 0.8031, 0.5067], ["Nb", 0.0744, 0.8391, 0.0336], ["O", 0.3775, 0.4688, 0.9072], ["O", 0.7979, 0.8904, 0.7843], ["O", 0.2784, 0.6273, 0.0504], ["O", 0.3218, 0.3927, 0.6685], ["O", 0.1658, 0.5134, 0.8691], ["O", 0.582, 0.1802, 0.6349], ["O", 0.7784, 0.5987, 0.5529], ["O", 0.9218, 0.9619, 0.3129], ["O", 0.6986, 0.635, 0.3241], ["O", 0.8393, 0.7103, 0.9033], ["Nb", 0.826, 0.3137, 0.7017], ["Nb", 0.1272, 0.6998, 0.4053], ["Nb", 0.8141, 0.0067, 0.4512], ["O", 0.6163, 0.0169, 0.7499], ["O", 0.177, 0.1648, 0.8794], ["O", 0.2024, 0.8172, 0.1072], ["O", 0.5045, 0.9939, 0.2391], ["O", 0.1546, 0.0139, 0.674], ["O", 0.061, 0.6652, 0.0338], ["O", 0.566, 0.1006, 0.061], ["Nb", 0.8625, 0.3808, 0.9951], ["Nb", 0.4549, 0.9872, 0.0749], ["O", 0.6839, 0.9769, 0.3442], ["O", 0.725, 0.5887, 0.7533], ["Nb", 0.4468, 0.2836, 0.67], ["O", 0.8523, 0.7675, 0.2755], ["P", 0.6689, 0.0994, 0.6678], ["O", 0.9537, 0.8645, 0.132], ["O", 0.454, 0.5572, 0.7514], ["O", 0.2378, 0.2683, 0.0748], ["O", 0.7987, 0.503, 0.9489], ["O", 0.2428, 0.6945, 0.2933]]}, "structure_after_r2scan": {"lattice_angstrom": [[11.778, -0.097, 0.02], [-0.097, 12.268, -0.365], [0.02, -0.365, 12.311]], "sites_fractional": [["O", 0.7557, 0.2448, 0.0177], ["Nb", 0.6338, 0.6858, 0.2037], ["P", 0.8139, 0.579, 0.6627], ["O", 0.7516, 0.017, 0.9778], ["Nb", 0.178, 0.4328, 0.4924], ["Nb", 0.9145, 0.2948, 0.4367], ["O", 0.4839, 0.6473, 0.1772], ["O", 0.9685, 0.4461, 0.0223], ["O", 0.3336, 0.0478, 0.0746], ["O", 0.6946, 0.2309, 0.2279], ["O", 0.6955, 0.6545, 0.0665], ["O", 0.648, 0.7905, 0.8909], ["O", 0.529, 0.967, 0.9453], ["P", 0.4654, 0.522, 0.8223], ["O", 0.0229, 0.1878, 0.3764], ["O", 0.0178, 0.4103, 0.4555], ["Nb", 0.6686, 0.9369, 0.8723], ["P", 0.2369, 0.3587, 0.1877], ["Nb", 0.1979, 0.1602, 0.3693], ["Nb", 0.1012, 0.9478, 0.5556], ["O", 0.6406, 0.8497, 0.1658], ["O", 0.7979, 0.8145, 0.4636], ["O", 0.3471, 0.3984, 0.2391], ["O", 0.8731, 0.0961, 0.1697], ["O", 0.6759, 0.3295, 0.662], ["Nb", 0.9375, 0.7989, 0.7712], ["Nb", 0.3335, 0.7069, 0.1304], ["O", 0.7652, 0.145, 0.7088], ["O", 0.5635, 0.3932, 0.3183], ["O", 0.4764, 0.3012, 0.515], ["O", 0.3518, 0.202, 0.3411], ["O", 0.1679, 0.4546, 0.1438], ["O", 0.3337, 0.449, 0.4501], ["O", 0.7143, 1.0, 0.5631], ["O", 0.9163, 0.2661, 0.5882], ["Nb", 0.7121, 0.6484, 0.9073], ["O", 0.5128, 0.2302, 0.808], ["Nb", 0.1931, 0.1312, 0.0337], ["P", 0.5934, 0.897, 0.2791], ["O", 0.0419, 0.7865, 0.2561], ["O", 0.0535, 0.8186, 0.8781], ["O", 0.9654, 0.6591, 0.4002], ["O", 0.1758, 0.4802, 0.6391], ["P", 0.9223, 0.8305, 0.2341], ["Nb", 0.997, 0.1911, 0.209], ["O", 0.5367, 0.6038, 0.8873], ["O", 0.5816, 0.7894, 0.3368], ["O", 0.8143, 0.1448, 0.4204], ["O", 0.8637, 0.3163, 0.8501], ["Nb", 0.2651, 0.4472, 0.7645], ["O", 0.0473, 0.2145, 0.0708], ["O", 0.857, 0.4645, 0.6782], ["O", 0.1413, 0.1069, 0.2271], ["O", 0.4229, 0.8201, 0.0704], ["O", 0.9539, 0.0038, 0.5171], ["Nb", 0.8116, 0.6775, 0.414], ["O", 0.0153, 0.8517, 0.6557], ["Nb", 0.7154, 0.3715, 0.2727], ["Nb", 0.4271, 0.3401, 0.385], ["O", 0.7822, 0.3792, 0.4154], ["O", 0.155, 0.3121, 0.2723], ["O", 0.1851, 0.0345, 0.441], ["Nb", 0.7342, 0.1264, 0.0991], ["O", 0.7574, 0.4294, 0.1395], ["O", 0.9053, 0.3077, 0.2621], ["O", 0.1646, 0.5707, 0.4177], ["O", 0.915, 0.6597, 0.684], ["O", 0.0994, 0.991, 0.0283], ["O", 0.5342, 0.4511, 0.7405], ["O", 0.193, 0.2793, 0.486], ["Nb", 0.1155, 0.5258, 0.0162], ["O", 0.1589, 0.8074, 0.4753], ["Nb", 0.0734, 0.8432, 0.03], ["O", 0.3856, 0.4508, 0.8886], ["O", 0.8209, 0.8931, 0.7927], ["O", 0.2747, 0.6027, 0.036], ["O", 0.3361, 0.3284, 0.7046], ["O", 0.1494, 0.4659, 0.8747], ["O", 0.5721, 0.1444, 0.6147], ["O", 0.7774, 0.5928, 0.5434], ["O", 0.9043, 0.9342, 0.3058], ["O", 0.7003, 0.5975, 0.3112], ["O", 0.8539, 0.7013, 0.8896], ["Nb", 0.818, 0.3046, 0.7046], ["Nb", 0.1281, 0.7037, 0.3684], ["Nb", 0.8174, 0.0013, 0.438], ["O", 0.6202, 0.9988, 0.7406], ["O", 0.2089, 0.1485, 0.8992], ["O", 0.21, 0.8088, 0.0825], ["O", 0.4795, 0.9489, 0.2524], ["O", 0.1714, 0.0143, 0.6601], ["O", 0.0565, 0.6583, 0.0266], ["O", 0.5865, 0.0755, 0.1198], ["Nb", 0.8242, 0.3908, 0.9927], ["Nb", 0.4624, 0.9711, 0.0871], ["O", 0.6757, 0.977, 0.3358], ["O", 0.7164, 0.609, 0.74], ["Nb", 0.5111, 0.292, 0.6874], ["O", 0.8287, 0.7454, 0.2534], ["P", 0.6674, 0.0766, 0.6552], ["O", 0.9272, 0.8534, 0.1121], ["O", 0.369, 0.572, 0.7489], ["O", 0.2617, 0.2746, 0.0933], ["O", 0.742, 0.4894, 0.9247], ["O", 0.2534, 0.7062, 0.2638]]}, "run_times": ["r²SCAN and HSE06 on the channel's crystal in our DFT code (8 atoms): 8 s on 16 vCPUs (Intel Xeon).", "melt and quench of the insulator on the channel with PET-MAD, 10 runs (271 atoms): 1,289 to 2,453 s each on 16 vCPUs (AMD EPYC).", "r²SCAN relaxation of the stack in our DFT code, 10 runs (367 atoms): 304 to 1,024 s each on 16 vCPUs (AMD EPYC, Intel Xeon).", "melt, quench and vibrations of the glass with PET-MAD, on its energy's gradient, 6 runs (105 atoms): 2,734 to 3,630 s each on 4 vCPUs (AMD EPYC).", "r²SCAN relaxation of the glass in our DFT code, 6 runs (105 atoms): 144 to 563 s each on 16 vCPUs (AMD EPYC, Intel Xeon).", "levels of the glass in our DFT code, once with HSE06 and twice with dielectric-dependent PBE0, 6 runs (105 atoms): 278 to 946 s each on 16 vCPUs (AMD EPYC, Intel Xeon)."]}